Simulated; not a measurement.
{"formula": "AgSc(CO3)2", "space_group": "C2/c", "property": "Seebeck coefficient against doping and temperature", "of": {"carriers": "holes"}, "method": {"name": "Boltzmann equation at a constant relaxation time, on HSE06's bands with spin–orbit coupling, as our own script fitted them to its levels and r²SCAN's", "program": "The DFT code and BoltzTraP2 26.3.1", "known_error": "In our only tests with gaps over 1 eV in r²SCAN, on three oxides and TiCoSb, whose gaps reach 2.2 eV, it fell short of all 14 measured coefficients, typically by a third."}, "notes": ["BoltzTraP2 interpolated the bands from 168 k-points that symmetry leaves distinct, and misses further points near the edges by about 1 meV.", "Each mass is that of one parabolic band with as many holes and the same conductivity or Seebeck coefficient.", "The values without an axis are for grains of all orientations side by side. In so low a symmetry the axes are the conductivity's principal ones, which are found anew at each doping and temperature.", "While one sign of carrier conducts, the coefficient depends on how the relaxation time changes with energy, and not on its length. The second set of values has scattering in proportion to the density of states, which in doped crystals missed measurements by more, nearly always falling short, and sometimes had the wrong sign.", "Doping only moves the Fermi level in the static crystal's bands, which is crude at 10²¹ per cm³. Phonon drag and polarons are left out, and whether the crystal can be so doped or so heated isn't calculated.", "The remaining notes are on the crystal's structure and ground state.", "r²SCAN puts Cu's and Ag's filled d levels too high, so such a compound's gap is typically 0.8 to 1.5 eV too narrow, and can close."], "caution": "Some of these results are doubtful; see the notes after them.", "structure": {"cell": {"a": 9.02, "b": 8.055, "c": 6.825, "beta": 117.05}, "sites": [["Ag", "4e", 0, 0.0725, 0.25], ["Sc", "4e", 0, 0.5793, 0.25], ["C", "8f", 0.2346, 0.357, 0.2672], ["O", "8f", 0.0846, 0.3755, 0.1069], ["O", "8f", 0.1589, 0.2325, 0.7514], ["O", "8f", 0.2388, 0.0584, 0.5602]], "relaxed_in": "r²SCAN", "starting_structure": "a calculated one from the Alexandria database"}, "values": {"net_doping_per_cm3": [1e+18, 1e+19, 1e+20, 1e+21], "seebeck_coefficient_microvolt_per_K": {"300 K": [781, 583, 384, 186], "600 K": [822, 623, 425, 224], "900 K": [840, 642, 443, 243]}, "seebeck_coefficient_with_scattering_by_density_of_states_microvolt_per_K": {"300 K": [762, 564, 367, 183], "600 K": [844, 645, 447, 252], "900 K": [881, 683, 485, 287]}, "seebeck_coefficient_by_axis_microvolt_per_K": {"best conducting": {"300 K": [775, 577, 378, 180], "600 K": [810, 612, 413, 212], "900 K": [828, 630, 431, 230]}, "second": {"300 K": [786, 587, 389, 190], "600 K": [831, 633, 434, 234], "900 K": [849, 651, 452, 252]}, "third": {"300 K": [796, 598, 400, 204], "600 K": [842, 644, 445, 246], "900 K": [859, 661, 462, 262]}}, "conductivity_over_relaxation_time_1e18_per_ohm_m_s": {"300 K": [0.0026, 0.026, 0.26, 2.3], "600 K": [0.0017, 0.017, 0.17, 1.6], "900 K": [0.0013, 0.013, 0.13, 1.2]}, "conductivity_over_relaxation_time_by_axis_1e18_per_ohm_m_s": {"best conducting": {"300 K": [0.0046, 0.046, 0.45, 4.1], "600 K": [0.0028, 0.028, 0.27, 2.5], "900 K": [0.002, 0.02, 0.2, 1.8]}, "second": {"300 K": [0.002, 0.02, 0.2, 1.8], "600 K": [0.0014, 0.014, 0.14, 1.3], "900 K": [0.0011, 0.011, 0.11, 1.0]}, "third": {"300 K": [0.0012, 0.012, 0.12, 1.1], "600 K": [0.00089, 0.0089, 0.088, 0.85], "900 K": [0.00073, 0.0073, 0.073, 0.71]}}, "fermi_level_below_the_valence_band_top_eV": {"300 K": [-0.19, -0.13, -0.07, 0.0], "600 K": [-0.42, -0.3, -0.18, -0.05], "900 K": [-0.66, -0.48, -0.3, -0.12]}, "conductivity_mass_in_electron_masses": {"300 K": [11, 11, 11, 12], "600 K": [17, 17, 17, 18], "900 K": [22, 22, 22, 24]}, "seebeck_mass_in_electron_masses": {"300 K": [9.3, 9.3, 9.2, 8.5], "600 K": [6.4, 6.4, 6.3, 5.9], "900 K": [4.9, 4.9, 4.9, 4.6]}, "highest_power_factor_over_relaxation_time_1e10_W_per_m_K2_s": {"300 K": 8.1, "600 K": 7.9, "900 K": 7.0}, "doping_at_that_power_factor_per_cm3": {"300 K": 1e+21, "600 K": 1e+21, "900 K": 1e+21}, "seebeck_coefficient_at_that_power_factor_microvolt_per_K": {"300 K": 190, "600 K": 224, "900 K": 243}, "gap_of_these_bands_eV": 4.9}, "ground_state": {"method": "r²SCAN", "program": "dft", "energy_above_hull_meV_per_atom": 34, "magnetic_order": "none"}, "notes_on_the_results": {"notes": ["The holes are so heavy that they may hop rather than move in bands, which the calculation assumes.", "The bands are r²SCAN's, corrected by a fit to HSE06's own levels at 38 k-points. Near the edges the fit misses a point that is left out of it by about 2 meV, on average.", "The bands have a gap of 4.90 eV, against a gap of 3.54 eV in r²SCAN with spin–orbit coupling.", "Within 0.3 eV of their top, the valence bands have maxima at Γ (one valley) and at the zone-boundary point k = (0, 0, 0.5) (one valley, 0.11 eV lower). Here k is in the reciprocal axes of the conventional cell. Valleys with a barrier of under 15 meV between them count as one.", "The highest power factor is sought among the dopings of 10¹⁷ to 10²¹ per cm³ that give the coefficient the carriers' own sign, and leave the Fermi level within 0.5 eV of the gap. At 600 and 900 K it is still rising at one of those limits.", "The remaining notes are on the crystal's structure and ground state.", "The crystal lies 34 meV per atom above another structure of this formula, one from our own calculations in space group R-3."]}, "run_times": {"this_property": ["r²SCAN+SOC single point with band energies, 7 runs (20 atoms, 45 k-points): from 8 s (bands at 8 k-points) to 31 s (bands at 80 k-points) on 16 vCPUs (AMD EPYC), summing to 2.0 min.", "Gaussian-process model of a hybrid's correction to the bands, 3 runs: 2 s each on 4 vCPUs (AMD EPYC), summing to 6 s.", "HSE06+SOC single point with band energies, 2 runs (20 atoms, 18 k-points, light settings): 65 s (bands at 12 k-points) and 1.8 min (bands at 18 k-points) on 16 vCPUs (AMD EPYC).", "BoltzTraP2, band interpolation and Boltzmann transport (20 atoms, 11 bands, 168 irreducible k-points): 5 s on 4 vCPUs (AMD EPYC).", "BoltzTraP2, band interpolation and search for valleys (20 atoms, 11 bands, 168 irreducible k-points): 2 s on 4 vCPUs (AMD EPYC).", "Together these used 78 vCPU-minutes."]}}